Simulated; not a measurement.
{"material": "amorphous SiO₂/largely crystalline HfO₂ with an oxide layer of 50% Ce and 50% In", "family": "dipole layers between amorphous silica and largely crystalline hafnia", "design": {"dopant": "Ce", "codopant": "In", "share": 50}, "added_cations_1e14_per_cm2": {"Ce": 3.63, "In": 3.63}, "method": "Learned potentials made this structure. NEP89 quenched the two films, and PET-MAD relaxed them, and then, with every mass set to 25 u, melted the middle of the stack at 5000 K, held it at 3200 K for 4.5 ps, cooled it to 1400 K in 9 ps and then to 100 K, and relaxed it. r²SCAN at 500 eV (PAW, Γ point, dipole correction) then relaxed it for up to 12 steps, towards 0.12 eV/Å. Atoms tagged 0 stayed where the potentials put them, and those tagged 2 moved as one body. The undoped stacks' and crystalline oxides' values were calculated beforehand in the DFT code, with the same PAW files. A threshold shift is the vacuum step of a blank, which is the same stack with a layer of HfO₂, less this stack's.", "check_against_measurements": "This method missed its check: for six elements, differences between mean shifts were 0.32 V off, where 0.25 was allowed and predicting no change gives 0.44. That supports a large change's direction, and not its size. The other quantities are unchecked. No measured shift was compared for Ce. No measured shift was compared for In.", "limits": "There is no silicon channel, gate metal or fixed charge, and the layer was put at the interface by hand. The potentials have no explicit long-range electrostatics. PET-MAD's energies favour large dipoles more than r²SCAN's do, so it probably exaggerates differences between layers. The slab's free faces can set its gap. The melt's height is fixed by an assumed volume for each oxide, which the added thickness mostly repeats.", "note": "This is one small glass. Its step scatters from glass to glass by 0.6 to 1.2 V, depending on the layer, so only the mean of many is a prediction. A state's shares are as the DFT code divides it among the atoms, and another division would give other shares.", "zero_of_the_shifts": "The blank only adds HfO₂ to HfO₂, which should shift nothing, yet its vacuum step lies 0.26 ± 0.05 V from that of the stack with no layer, for an unknown cause. So the zero of these shifts is unsure by about that much, and those from the blank were mostly more negative than the measured ones.", "threshold_shift_of_all_cells_V": {"mean": -0.339, "standard_error": 0.061, "cells": 121, "mean_from_the_stack_with_no_layer": -0.083}, "r2SCAN": {"vacuum_step_hafnia_less_silica_eV": -1.456, "slab_gap_eV": 1.669, "highest_filled_state_shares": {"O": 0.95, "Si": 0.0, "Hf": 0.04, "In": 0.0, "Ce": 0.0}, "lowest_empty_state_shares": {"O": 0.03, "Si": 0.0, "Hf": 0.0, "In": 0.0, "Ce": 0.96}, "threshold_shift_V": -0.188, "largest_force_left_eV_per_angstrom": 0.345, "dopants": {"Ce": {"effective_coordination_number": 5.52, "oxygen_bond_angstrom": 2.258, "share_of_its_oxygens_on_Si": 0.33, "share_of_its_oxygens_on_Hf": 0.61}, "In": {"effective_coordination_number": 4.85, "oxygen_bond_angstrom": 2.117, "share_of_its_oxygens_on_Si": 0.35, "share_of_its_oxygens_on_Hf": 0.59}}, "Si_O_Si_bridges": 40, "oxygens_on_one_Si": 16, "O_O_bonds": 0}, "structure_from_the_learned_potentials": {"cell_angstrom": [10.5, 10.5, 29.0], "elements": "O Si Si O O Si Si O O Si O O Si O O O O O Si O O O O O O O O O Si O O Si O O O Si Si O O O Si O O O Si O O Si O O Si Si Si O Si O O O O Si O O Si Si Si O Si Si O O O O O O Hf O Hf Hf O O O O Hf Hf O Hf O O O O O O Hf Hf O O Hf Hf O O Hf O O Hf Hf O O O O Hf Hf O O Hf O O Hf O O O O O Hf O O Hf O Hf O Hf O O O O Hf O O O Hf O O O O Hf O In O O In O O O Ce Ce O O In O O In Ce O O Ce O O", "tags": "0111010000010110100011110101010100000000111101111010001110010101110110011122112221212211122212112211221222211112112111221212121112222212112211211111111111111111111111", "positions_angstrom": [[0.079, 10.281, 7.613], [6.54, 4.897, 11.475], [9.059, 2.009, 10.908], [1.062, 3.608, 9.748], [1.404, 2.57, 7.409], [6.904, 3.137, 9.106], [5.028, 10.358, 6.977], [2.867, 2.865, 5.299], [10.083, 4.404, 7.633], [9.795, 4.608, 6.021], [2.537, 8.238, 8.382], [5.836, 2.125, 9.71], [1.362, 2.436, 5.788], [7.884, 5.215, 12.378], [3.252, 10.492, 10.409], [9.0, 10.304, 5.454], [2.168, 8.974, 18.086], [5.268, 10.115, 8.557], [1.043, 3.939, 8.209], [8.203, 4.44, 5.67], [8.887, 9.379, 9.654], [5.692, 6.287, 11.519], [0.857, 10.36, 11.939], [0.751, 8.895, 10.047], [4.459, 1.349, 6.674], [1.635, 8.892, 14.721], [0.972, 0.906, 5.397], [4.591, 8.157, 10.106], [0.024, 10.211, 5.976], [1.457, 4.724, 12.079], [4.045, 9.175, 6.444], [2.331, 0.525, 11.651], [6.815, 3.069, 7.453], [0.403, 8.743, 5.454], [2.076, 5.134, 7.814], [9.358, 0.05, 8.665], [3.682, 5.298, 8.036], [0.218, 3.483, 5.261], [10.279, 6.094, 5.572], [7.656, 1.917, 5.334], [4.36, 6.695, 10.722], [0.681, 7.226, 12.58], [9.99, 5.618, 17.86], [2.178, 2.15, 11.576], [0.621, 7.326, 6.194], [3.998, 5.553, 9.605], [5.726, 3.732, 12.244], [4.715, 9.773, 10.074], [5.694, 10.17, 11.333], [2.228, 7.192, 5.984], [10.117, 9.676, 10.896], [4.264, 2.882, 6.145], [7.805, 0.562, 6.199], [8.265, 0.832, 7.744], [1.413, 1.713, 16.337], [6.236, 4.918, 14.929], [6.768, 4.598, 9.871], [6.435, 10.212, 6.195], [4.238, 3.925, 7.403], [1.588, 6.306, 11.652], [4.31, 6.599, 7.283], [1.212, 6.437, 10.06], [3.308, 7.849, 6.993], [1.112, 3.341, 11.324], [1.148, 7.717, 9.056], [9.239, 9.14, 12.179], [7.058, 3.302, 5.882], [5.477, 8.626, 16.622], [3.146, 6.747, 11.799], [5.545, 3.432, 5.266], [0.199, 7.421, 7.779], [10.13, 2.856, 11.765], [1.766, 0.288, 19.853], [9.719, 8.982, 17.987], [4.241, 3.746, 22.213], [0.359, 3.748, 23.688], [3.2, 7.191, 18.432], [3.384, 3.736, 18.352], [5.656, 5.5, 21.73], [3.126, 5.495, 21.925], [2.801, 0.244, 23.736], [7.342, 2.08, 16.581], [6.904, 1.994, 23.314], [5.887, 1.906, 19.66], [8.378, 5.496, 21.926], [6.905, 8.994, 23.314], [8.969, 4.556, 15.482], [7.262, 5.629, 17.907], [4.527, 3.731, 20.095], [8.05, 7.244, 23.738], [5.61, 3.748, 23.686], [5.654, 1.998, 21.728], [3.239, 9.939, 14.708], [1.656, 8.993, 23.315], [4.471, 7.336, 16.536], [6.968, 3.574, 19.388], [1.655, 5.494, 23.316], [4.242, 7.246, 22.215], [3.216, 0.262, 12.99], [1.796, 3.713, 19.672], [1.655, 1.995, 23.314], [0.359, 0.248, 23.687], [4.74, 9.325, 17.956], [9.492, 3.745, 22.214], [9.491, 7.247, 22.214], [0.359, 7.25, 23.69], [0.404, 1.999, 21.73], [2.812, 0.823, 16.037], [9.824, 0.225, 20.132], [0.624, 5.441, 19.574], [6.018, 5.459, 19.577], [3.128, 8.994, 21.926], [4.448, 1.903, 18.273], [3.16, 0.258, 18.471], [8.051, 0.244, 23.736], [7.007, 8.575, 17.13], [5.964, 9.079, 19.672], [4.534, 5.449, 18.265], [2.8, 7.242, 23.738], [3.127, 1.997, 21.924], [5.155, 9.455, 15.262], [8.377, 8.996, 21.926], [7.9, 5.881, 14.217], [2.801, 3.744, 23.739], [2.425, 5.843, 14.984], [9.491, 0.246, 22.212], [4.479, 0.148, 20.12], [0.401, 1.993, 19.635], [6.981, 0.261, 19.25], [4.24, 0.246, 22.213], [5.609, 0.25, 23.686], [0.406, 5.5, 21.731], [8.377, 1.996, 21.924], [5.608, 7.249, 23.689], [10.383, 8.552, 13.846], [0.406, 8.999, 21.73], [1.74, 7.178, 19.812], [0.196, 0.705, 16.09], [6.906, 5.494, 23.315], [5.656, 8.998, 21.731], [9.774, 7.241, 20.071], [9.78, 3.792, 20.052], [8.051, 3.744, 23.738], [0.544, 9.02, 19.6], [8.79, 9.782, 14.771], [5.872, 2.756, 15.223], [4.215, 3.569, 16.3], [8.031, 1.257, 11.867], [5.929, 1.771, 11.737], [1.824, 1.92, 17.941], [5.987, 1.232, 13.849], [9.577, 2.0, 18.079], [8.432, 3.812, 17.602], [7.153, 9.702, 13.308], [2.101, 5.505, 17.838], [8.427, 2.764, 9.644], [8.525, 7.278, 18.291], [1.217, 3.179, 15.746], [10.008, 0.862, 10.045], [4.349, 5.494, 15.561], [0.637, 5.316, 15.705], [6.98, 7.359, 19.766], [9.642, 6.971, 14.791], [8.759, 0.193, 16.903], [4.465, 7.39, 20.004], [7.069, 7.717, 13.876]]}, "structure_after_r2SCAN": {"cell_angstrom": [10.5, 10.5, 29.0], "elements": "O Si Si O O Si Si O O Si O O Si O O O O O Si O O O O O O O O O Si O O Si O O O Si Si O O O Si O O O Si O O Si O O Si Si Si O Si O O O O Si O O Si Si Si O Si Si O O O O O O Hf O Hf Hf O O O O Hf Hf O Hf O O O O O O Hf Hf O O Hf Hf O O Hf O O Hf Hf O O O O Hf Hf O O Hf O O Hf O O O O O Hf O O Hf O Hf O Hf O O O O Hf O O O Hf O O O O Hf O In O O In O O O Ce Ce O O In O O In Ce O O Ce O O", "tags": "0111010000010110100011110101010100000000111101111010001110010101110110011122112221212211122212112211221222211112112111221212121112222212112211211111111111111111111111", "positions_angstrom": [[0.079, 10.281, 7.613], [6.649, 5.016, 11.389], [9.146, 2.039, 10.813], [1.114, 3.587, 9.745], [1.404, 2.57, 7.409], [6.907, 3.227, 9.075], [5.028, 10.358, 6.977], [2.867, 2.865, 5.299], [10.083, 4.404, 7.633], [9.795, 4.608, 6.021], [2.537, 8.238, 8.382], [5.803, 2.223, 9.639], [1.362, 2.436, 5.788], [8.06, 5.544, 12.001], [3.253, 10.453, 10.319], [9.0, 10.304, 5.454], [2.763, 9.216, 17.338], [5.268, 10.115, 8.557], [1.043, 3.939, 8.209], [8.203, 4.44, 5.67], [8.904, 9.409, 9.688], [5.54, 6.206, 11.623], [0.889, 10.377, 11.913], [0.803, 8.915, 10.025], [4.459, 1.349, 6.674], [1.886, 8.706, 14.538], [0.972, 0.906, 5.397], [4.685, 8.122, 10.064], [0.024, 10.211, 5.976], [1.575, 4.692, 12.055], [4.045, 9.175, 6.444], [2.392, 0.481, 11.598], [6.815, 3.069, 7.453], [0.403, 8.743, 5.454], [2.076, 5.134, 7.814], [9.358, 0.05, 8.665], [3.682, 5.298, 8.036], [0.218, 3.483, 5.261], [10.279, 6.094, 5.572], [7.656, 1.917, 5.334], [4.307, 6.704, 10.709], [0.572, 6.94, 12.794], [10.646, 5.738, 17.117], [2.261, 2.112, 11.578], [0.621, 7.326, 6.194], [3.952, 5.545, 9.616], [6.125, 3.75, 12.262], [4.724, 9.741, 10.04], [5.725, 10.188, 11.244], [2.228, 7.192, 5.984], [10.169, 9.683, 10.86], [4.264, 2.882, 6.145], [7.805, 0.562, 6.199], [8.265, 0.832, 7.744], [1.932, 1.868, 15.668], [6.855, 5.055, 14.641], [6.714, 4.706, 9.772], [6.435, 10.212, 6.195], [4.238, 3.925, 7.403], [1.517, 6.297, 11.649], [4.31, 6.599, 7.283], [1.059, 6.438, 10.084], [3.308, 7.849, 6.993], [1.195, 3.302, 11.315], [1.144, 7.707, 9.051], [9.388, 9.021, 12.132], [7.058, 3.302, 5.882], [6.022, 8.81, 15.98], [3.01, 6.944, 11.662], [5.545, 3.432, 5.266], [0.199, 7.421, 7.779], [10.196, 2.843, 11.736], [2.396, 0.541, 19.136], [10.354, 9.231, 17.255], [4.885, 3.995, 21.452], [1.003, 3.998, 22.926], [3.807, 7.434, 17.748], [3.97, 3.997, 17.636], [6.301, 5.75, 20.969], [3.771, 5.745, 21.164], [3.445, 0.494, 22.975], [7.82, 2.328, 16.148], [7.549, 2.244, 22.552], [6.508, 2.174, 18.889], [9.022, 5.745, 21.164], [7.55, 9.243, 22.553], [9.624, 4.733, 14.738], [7.873, 5.893, 17.159], [5.154, 3.983, 19.33], [8.694, 7.493, 22.976], [6.254, 3.998, 22.924], [6.298, 2.248, 20.967], [3.528, 9.703, 14.531], [2.3, 9.242, 22.554], [4.861, 7.649, 15.746], [7.596, 3.868, 18.714], [2.3, 5.744, 22.555], [4.886, 7.495, 21.454], [3.322, 0.076, 12.86], [2.424, 3.968, 18.996], [2.3, 2.244, 22.552], [1.004, 0.498, 22.926], [5.262, 9.476, 17.318], [10.137, 3.995, 21.452], [10.136, 7.496, 21.453], [1.003, 7.499, 22.928], [1.049, 2.248, 20.969], [3.322, 0.895, 15.515], [10.43, 0.487, 19.313], [1.255, 5.695, 18.839], [6.646, 5.758, 18.834], [3.772, 9.244, 21.164], [5.07, 2.154, 17.511], [3.785, 0.52, 17.77], [8.695, 0.493, 22.975], [7.486, 8.776, 16.638], [6.644, 9.262, 18.909], [5.188, 5.718, 17.46], [3.444, 7.492, 22.977], [3.771, 2.246, 21.163], [5.637, 9.746, 14.733], [9.022, 9.245, 21.164], [8.344, 6.107, 13.865], [3.446, 3.994, 22.978], [3.039, 6.024, 14.269], [10.135, 0.496, 21.451], [5.153, 0.426, 19.37], [1.059, 2.273, 18.905], [7.627, 0.503, 18.493], [4.885, 0.495, 21.452], [6.253, 0.499, 22.925], [1.051, 5.749, 20.97], [9.022, 2.246, 21.162], [6.253, 7.498, 22.928], [10.533, 8.788, 13.889], [1.05, 9.248, 20.968], [2.395, 7.443, 19.126], [0.74, 0.809, 15.46], [7.55, 5.744, 22.554], [6.3, 9.248, 20.97], [10.425, 7.476, 19.262], [10.401, 4.047, 19.307], [8.696, 3.994, 22.977], [1.176, 9.257, 18.844], [9.014, 10.078, 14.518], [6.316, 2.938, 14.782], [4.594, 3.788, 15.607], [8.133, 1.174, 11.678], [5.998, 1.803, 11.588], [2.417, 2.222, 17.238], [6.268, 1.314, 13.582], [10.248, 2.323, 17.334], [9.034, 4.093, 16.952], [7.339, 9.831, 13.058], [2.727, 5.757, 17.158], [8.424, 2.865, 9.646], [9.222, 7.478, 17.348], [1.755, 3.282, 14.951], [10.082, 0.914, 9.944], [4.922, 5.713, 14.935], [1.232, 5.457, 14.888], [7.688, 7.581, 19.037], [9.737, 7.364, 14.986], [9.254, 0.519, 16.57], [5.153, 7.581, 19.265], [7.254, 7.84, 13.801]]}, "run_times": ["melt and quench of 2 cells with the learned potential PET-MAD, 64 runs (166 atoms): 2,064 to 6,425 s each on 4 vCPUs (AMD EPYC, Intel Xeon).", "r²SCAN relaxation, 127 runs (166 atoms): 439 to 4,465 s each on 16 vCPUs (AMD EPYC, Intel Xeon).", "HSE06 single point, 4 runs (166 atoms): 802 to 1,595 s each on 16 vCPUs (AMD EPYC, Intel Xeon).", "r²SCAN relaxation, with no result as it passed its time limit: 21,604 s on 16 vCPUs (AMD EPYC)."]}